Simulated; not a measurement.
{"formula": "ZrS3", "space_group": "Cmcm", "property": "Seebeck coefficient against doping and temperature", "of": {"carriers": "holes"}, "method": {"name": "Boltzmann equation at a constant relaxation time, on r²SCAN's bands with spin–orbit coupling and without rVV10", "program": "The DFT code and BoltzTraP2 26.3.1", "known_error": "In our only tests with gaps over 1 eV in r²SCAN, on three oxides and TiCoSb, whose gaps reach 2.2 eV, it fell short of all 14 measured coefficients, typically by a third. Our checks add no k-points between the lines that a note describes, so a value can occasionally be off by several times what they show, above all where many bands cross near an edge, as in a supercell."}, "notes": ["Each mass is that of one parabolic band with as many holes and the same conductivity or Seebeck coefficient.", "While one sign of carrier conducts, the coefficient depends on how the relaxation time changes with energy, and not on its length. The second set of values has scattering in proportion to the density of states, which in doped crystals missed measurements by more, nearly always falling short, and sometimes had the wrong sign.", "Doping only moves the Fermi level in the static crystal's bands, which is crude at 10²¹ per cm³. Phonon drag and polarons are left out, and whether the crystal can be so doped or so heated isn't calculated.", "The remaining notes are on the crystal's structure and ground state.", "The gap in r²SCAN+rVV10 is typically 20 to 30% too narrow, by our tests."], "caution": "Some of these results are doubtful; see the notes after them.", "structure": {"cell": {"a": 5.144, "b": 18.237, "c": 3.637}, "sites": [["Zr", "4c", 0, 0.1742, 0.25], ["S", "4c", 0, 0.7233, 0.25], ["S", "8g", 0.2015, 0.9118, 0.25]], "relaxed_in": "r²SCAN+rVV10", "starting_structure": "a calculated one from the Alexandria database"}, "values": {"net_doping_per_cm3": [1e+18, 1e+19, 1e+20, 1e+21], "seebeck_coefficient_microvolt_per_K": {"300 K": [616, 418, 226, 81], "600 K": [712, 514, 319, 145], "900 K": [734, 568, 371, 184]}, "seebeck_coefficient_with_scattering_by_density_of_states_microvolt_per_K": {"300 K": [573, 376, 189, 59], "600 K": [669, 471, 276, 107], "900 K": [611, 521, 326, 142]}, "seebeck_coefficient_by_axis_microvolt_per_K": {"a": {"300 K": [593, 395, 203, 78], "600 K": [689, 491, 296, 125], "900 K": [700, 542, 346, 159]}, "b": {"300 K": [664, 468, 290, 112], "600 K": [770, 572, 374, 174], "900 K": [751, 606, 407, 205]}, "c": {"300 K": [622, 424, 232, 80], "600 K": [717, 518, 323, 148], "900 K": [740, 572, 376, 188]}}, "conductivity_over_relaxation_time_1e18_per_ohm_m_s": {"300 K": [0.014, 0.14, 1.3, 12], "600 K": [0.013, 0.13, 1.2, 12], "900 K": [0.013, 0.12, 1.2, 12]}, "conductivity_over_relaxation_time_by_axis_1e18_per_ohm_m_s": {"a": {"300 K": [0.0097, 0.096, 0.88, 6.2], "600 K": [0.0073, 0.073, 0.71, 6.2], "900 K": [0.0065, 0.063, 0.62, 5.7]}, "b": {"300 K": [0.00053, 0.0053, 0.053, 0.91], "600 K": [0.00079, 0.0079, 0.082, 1.1], "900 K": [0.001, 0.0097, 0.098, 1.1]}, "c": {"300 K": [0.032, 0.31, 3.1, 28], "600 K": [0.03, 0.3, 3.0, 29], "900 K": [0.03, 0.3, 3.0, 30]}}, "undoped_seebeck_coefficient_microvolt_per_K": {"600 K": -505, "900 K": -335}, "undoped_seebeck_coefficient_with_scattering_by_density_of_states_microvolt_per_K": {"600 K": -944, "900 K": -638}, "undoped_seebeck_coefficient_by_axis_microvolt_per_K": {"a": {"600 K": -564, "900 K": -428}, "b": {"600 K": -837, "900 K": -457}, "c": {"600 K": -469, "900 K": -304}}, "undoped_conductivity_over_relaxation_time_1e18_per_ohm_m_s": {"600 K": 3.3e-05, "900 K": 0.0037}, "undoped_conductivity_over_relaxation_time_by_axis_1e18_per_ohm_m_s": {"a": {"600 K": 2.1e-05, "900 K": 0.0022}, "b": {"600 K": 4.5e-06, "900 K": 0.00042}, "c": {"600 K": 7.5e-05, "900 K": 0.0083}}, "undoped_carriers_of_each_sign_per_cm3": {"600 K": 740000000000000.0, "900 K": 8.6e+16}, "fermi_level_below_the_valence_band_top_eV": {"300 K": [-0.12, -0.06, 0.0, 0.12], "600 K": [-0.3, -0.18, -0.06, 0.11], "900 K": [-0.5, -0.32, -0.14, 0.08]}, "conductivity_mass_in_electron_masses": {"300 K": [2.0, 2.0, 2.1, 2.4], "600 K": [2.2, 2.2, 2.3, 2.3], "900 K": [2.3, 2.3, 2.3, 2.3]}, "seebeck_mass_in_electron_masses": {"300 K": [2.6, 2.6, 2.6, 2.8], "600 K": [2.7, 2.7, 2.7, 2.9], "900 K": [2.8, 2.8, 2.8, 2.8]}, "highest_power_factor_over_relaxation_time_1e10_W_per_m_K2_s": {"300 K": 7.9, "600 K": 26, "900 K": 41}, "doping_at_that_power_factor_per_cm3": {"300 K": 3e+20, "600 K": 1e+21, "900 K": 1e+21}, "seebeck_coefficient_at_that_power_factor_microvolt_per_K": {"300 K": 144, "600 K": 145, "900 K": 184}, "gap_of_these_bands_eV": 1.28}, "ground_state": {"method": "r²SCAN+rVV10", "program": "dft", "energy_above_hull_meV_per_atom": 7, "magnetic_order": "none"}, "notes_on_the_results": {"notes": ["The undoped crystal's own electrons and holes change the coefficient by 10 μV/K or more up to 10¹⁸ per cm³ at 900 K, and the second set's often at heavier doping and lower temperature too. Those values hang on the gap, and on giving electrons and holes the same relaxation time. r²SCAN usually makes a gap too narrow. HSE06 gives these bands a gap of 1.82 eV.", "The bands have a gap of 1.28 eV, against a gap of 1.28 eV without spin–orbit coupling.", "Within 0.3 eV of their top, the valence bands have maxima at the zone-boundary point k = (0, 1, 0) (one valley) and at a point near k = (0.21, 0.01, 0) (2 valleys, 0.16 eV lower). Here k is in the reciprocal axes of the conventional cell. Valleys with a barrier of under 15 meV between them count as one. Where two bands cross, the interpolation can make the crossing look like a valley.", "The sums count the calculated bands' states within 1.2 eV of the band edges, with BoltzTraP2's limit on the Fermi function's argument (fd._FD_XMAX) set to 60. For the second set, our script finds the mean squared velocity at each energy in bins of 0.005 meV, on up to eight randomly shifted k-meshes.", "BoltzTraP2 interpolated the bands from 773 k-points that symmetry leaves distinct, and misses further points near the edges by about 1 meV. The crystal's lattice planes lie up to 9.1 Å apart, so each k-point near a band edge was put on a line of 16 across the zone, at right angles to those planes. As a check, the sums were repeated with lines of half as many, and with a Fourier series that is smoother from one line to the next, each time with other random shifts. That changes the given tables of Seebeck coefficients and conductivities by 1% or less, with a coefficient's size taken as at least 86 μV/K and at most 500.", "The undoped values hang on the gap, and the coefficient above all on the assumption that electrons and holes have the same relaxation time. At 600 and 900 K they hold only for a perfect crystal, since a real one's defects can outnumber so few carriers. At 300 K so few carriers cross the gap that they aren't given.", "The values without an axis are for grains of all orientations side by side. It can conduct under 5% as well along b as it does at best, so the coefficient there is of little use, and a few carriers of the other sign can set it.", "The highest power factor is sought among the dopings of 10¹⁷ to 10²¹ per cm³ that give the coefficient the carriers' own sign, and leave the Fermi level within 0.5 eV of the gap. At 600 and 900 K it is still rising at one of those limits.", "The remaining notes are on the crystal's structure and ground state.", "The crystal lies 7 meV per atom above another structure of this formula, one from the Materials Project in space group P2_1/m."]}, "run_times": {"this_property": ["r²SCAN single point, 2 runs (8 atoms): 4 s (60 k-points) and 17 s (200 k-points) on 4 vCPUs.", "r²SCAN single point with band energies, 2 runs (8 atoms, 60 k-points): 6 s (bands at 4 k-points) and 22 s (bands at 83 k-points) on 4 vCPUs.", "r²SCAN+SOC single point with band energies, 3 runs (8 atoms, 60 k-points): from 8 s (bands at 51 k-points) to 18 s (bands at 127 k-points) on 16 vCPUs (AMD EPYC), summing to 34 s.", "r²SCAN+SOC single point with band energies, 3 runs (8 atoms, 60 k-points, bands at 181 k-points): 1.7 to 2.2 min each on 4 vCPUs (Intel Xeon), summing to 6.0 min.", "BoltzTraP2, band interpolation and Boltzmann transport, 3 runs (8 atoms, 11 bands): from 10 s (425 irreducible k-points) to 13 s (773 irreducible k-points) on 4 vCPUs (AMD EPYC), summing to 34 s.", "BoltzTraP2, band interpolation and search for valleys (8 atoms, 11 bands, 236 irreducible k-points): 3 s on 4 vCPUs (Intel Xeon).", "Together these used 39 vCPU-minutes."]}}